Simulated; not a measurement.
{"formula": "I", "space_group": "Cmce", "property": "relaxed structure and ground state", "method": {"name": "B3LYP", "program": "dft", "in_general": "The crystal is relaxed with density functional theory in a plane-wave PAW code, using B3LYP, a hybrid functional that was fitted to molecules, with a fifth of exact exchange, with spin. DFT starts from a learned potential's guess (PET-MAD or PET-OMat) where that lies near the starting structure, and from the starting structure too where the guess goes far. A few collinear magnetic orders are tried wherever a moment survives, and the relaxation keeps the starting symmetry unless such an order lowers it. All this is at 0 K, for perfectly ordered crystals, without zero-point energy, spin–orbit coupling, a Hubbard U or long-range dispersion forces. Here r²SCAN relaxes each crystal first and searches its magnetic orders. B3LYP then relaxes it again on a coarser k-mesh, and its energy is corrected to the usual mesh by the change that r²SCAN shows between the two. In HSE06, where we tested it, that leaves an error of about 2 meV per atom in an insulator, and up to 20 in a metal. Where both functionals give a crystal no moments and a gap of over 0.15 eV, and r²SCAN shows that the coarser mesh displaces its structure, that is corrected in the same way.", "caveats": ["Spin–orbit coupling, which is left out, may narrow this gap. In our tests on 207 iodides, pooled over methods from PBE and r²SCAN to hybrids and G₀W₀, it took 0.2 eV off the gap in the median, and up to 0.5."]}, "caution": "Some of these results are doubtful; see the notes after them.", "structure": {"cell": {"a": 15.15, "b": 4.995, "c": 10.105}, "sites": [["I", "8f", 0, 0.14, 0.117]], "relaxed_in": "B3LYP", "starting_structure": "a measured one from the Crystallography Open Database", "before_relaxation": {"space_group": "Cmce", "cell": {"a": 7.255, "b": 4.795, "c": 9.78}, "sites": [["I", "8f", 0, 0.15, 0.117]]}}, "values": {"volume_Å3_per_atom": 95.58, "density_g_per_cm3": 2.2, "formation_energy_eV_per_atom": 0.0, "band_gap_eV": 2.5, "least_direct_gap_eV": 2.54, "magnetic_order": "none"}, "measured": ["The calculation began from the structure of COD 1010091 (Harris et al., Journal of the American Chemical Society, 1928, doi:10.1021/ja01393a009)."], "notes_on_the_results": {"notes": ["Relaxed I: space group Cmce, 4 atoms in the primitive cell, 95.58 Å³ per atom, 2.20 g/cm³", "Neighbours: I has 1 I at 2.75 Å.", "The strongest bonds, judged by their lengths, form separate I₂ groups, and the shortest contact between those is I–I at 3.67 Å.", "Formation energy: 0.000 eV per atom, from solid I₂ (space group Cmce).", "Magnetism: no moments.", "r²SCAN had relaxed the crystal to 44.22 Å³ per atom. On B3LYP's coarser k-mesh, r²SCAN has false forces of up to 0.02 eV/Å and a false stress of up to 0.05 GPa, which couldn't be corrected for. So the structure is less sure than usual.", "Band gap (B3LYP): 2.50 eV, indirect, from the zone-boundary point k = (0.5, 0.5, 0.5) to Γ. The least direct gap is 2.54 eV, at Γ. Spin–orbit coupling, which is left out, may narrow this gap. In our tests on 207 iodides, pooled over methods from PBE and r²SCAN to hybrids and G₀W₀, it took 0.2 eV off the gap in the median, and up to 0.5. On this structure r²SCAN's gap is 1.48 eV, and direct. Here k is in the reciprocal axes of the conventional cell."], "on_the_method": {"caveats": ["Its layers, chains or molecules are all but unbound in this functional, so its volume probably depends on where the relaxation stopped."]}}, "run_times": {"this_calculation": ["r²SCAN single point, 5 runs (4 atoms): from 6 s (12 k-points) to 15 s (96 k-points) on 4 vCPUs (Intel Xeon), summing to 51 s.", "r²SCAN relaxation, 4 runs (4 atoms): from 13 s (96 k-points, 2 steps) to 1.8 min (216 k-points, 8 steps) on 4 vCPUs (Intel Xeon), summing to 2.8 min.", "B3LYP relaxation, 3 runs (4 atoms): from 55 s (12 k-points, 2 steps) to 17 min (32 k-points, 27 steps) on 16 vCPUs, summing to 24 min.", "r²SCAN relaxation, unconverged (4 atoms, 96 k-points, 30 steps): 6.2 min on 4 vCPUs (Intel Xeon).", "B3LYP single point (4 atoms, 12 k-points): 26 s on 16 vCPUs (Intel Xeon).", "r²SCAN single point with band energies, 3 runs (4 atoms, 45 k-points): from 12 s (bands at 15 k-points) to 17 s (bands at 49 k-points) on 4 vCPUs (Intel Xeon), summing to 42 s.", "B3LYP single point with band energies (4 atoms, 48 k-points, bands at 1 k-point): 2.4 min on 16 vCPUs (Intel Xeon).", "Together these used 7.9 vCPU-hours."]}}